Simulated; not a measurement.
{"formula": "Sr2Ge2Bi", "space_group": "P4/mbm", "property": "plasma frequency and Fermi velocity", "method": {"name": "r²SCAN+rVV10", "program": "The DFT code and BoltzTraP2 26.3.1", "known_error": "In our tests on 28 metals, its plasma frequencies missed the measured ones by 13% in the median and were mostly too high, most of all in the magnets Fe and FeSn, at 1.7 and 2.6 times the measured."}, "notes": ["BoltzTraP2 interpolated the bands from 490 irreducible k-points. The sums over the Fermi surface are at 300 K, without spin–orbit coupling. The plasma frequency is Drude's, unscreened. All electrons are taken to have one mean free path λ, which isn't calculated. Correlations that make electrons heavier are left out."], "values": {"plasma_frequency_eV": 3.46, "rms_fermi_velocity_1e5_m_per_s": 7.48, "resistivity_times_mean_free_path_1e-16_ohm_m2": 31.5, "lowest_plasma_frequency_eV": 3.25, "highest_plasma_frequency_eV": 3.86, "resistivity_times_mean_free_path_along_best_axis_1e-16_ohm_m2": 22.0, "resistivity_times_mean_free_path_along_worst_axis_1e-16_ohm_m2": 40.2}, "structure": {"cell": {"a": 7.842, "c": 4.623}, "sites": [["Sr", "4g", 0.18, 0.68, 0], ["Ge", "4h", 0.3875, 0.8875, 0.5], ["Bi", "2b", 0, 0, 0.5]], "relaxed_in": "r²SCAN+rVV10", "starting_structure": "a calculated one from the Alexandria database"}, "ground_state": {"method": "r²SCAN+rVV10", "program": "dft", "energy_above_hull_meV_per_atom": 62, "magnetic_order": "none"}, "notes_on_the_results": {"notes": ["The plasma frequency is 3.25 eV in the ab plane and 3.86 along c, with a root mean square of 3.46. On their own k-mesh, these sums have 0.23 states per eV and atom at the Fermi level.", "The resistivity times λ is 40.2 × 10⁻¹⁶ Ω m² in the ab plane and 22.0 along c, with a harmonic mean of 31.5."]}, "run_times": {"this_property": ["r²SCAN+rVV10 single point with band energies, 7 runs (10 atoms, 160 k-points): from 8 s (bands at 36 k-points) to 31 s (bands at 320 k-points) on 16 vCPUs (Intel Xeon), summing to 2.3 min.", "BoltzTraP2, band interpolation and Boltzmann transport, 4 runs (10 atoms, 6 bands): from 5 s (36 irreducible k-points) to 9 s (200 irreducible k-points) on 4 vCPUs (AMD EPYC), summing to 27 s.", "Together these used 38 vCPU-minutes."]}}